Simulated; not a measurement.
{"formula": "Li2PtSb", "space_group": "F-43m", "property": "Mössbauer parameters", "of": {"nucleus": "121Sb"}, "method": {"name": "r²SCAN", "program": "dft", "known_error": "In our tests its isomer shifts missed 16 measured ones by 0.5 mm/s on average, and its quadrupole couplings missed 83 measured ones of various elements, three of them Sb's, by 10% in the median."}, "notes": ["The parameters are for atoms at rest. Velocities are for the γ ray of 37.13 keV.", "The isomer shift is against InSb, from the density at the nucleus by a straight line that is fitted to the measured shifts of 16 sites. In our tests that line put InSb itself at +0.47 mm/s, and not at zero. How well it ranks similar crystals hasn't been tested.", "The values leave out spin–orbit coupling."], "values": {"sites": {"Sb": {"isomer_shift_mm_per_s": 1.92, "quadrupole_coupling_mm_per_s": 0}}}, "structure": {"cell": {"a": 6.309}, "sites": [["Li", "4a", 0, 0, 0], ["Li", "4c", 0.25, 0.25, 0.25], ["Pt", "4b", 0.5, 0.5, 0.5], ["Sb", "4d", 0.75, 0.75, 0.75]], "relaxed_in": "r²SCAN", "starting_structure": "a calculated one from the Materials Project"}, "ground_state": {"method": "r²SCAN", "program": "dft", "energy_above_hull_meV_per_atom": 0, "magnetic_order": "none"}, "notes_on_the_results": {"notes": ["By Löwdin's projections, Sb's valence shell holds 1.59 s and 4.04 p electrons. These counts move charge from anions to cations, so they compare only between sites with like neighbours, and to about 0.03 electron. In a few test crystals an s electron was worth about −19 mm/s of shift, and a p electron +1."]}, "run_times": {"this_property": ["r²SCAN single point with electric field gradients, 2 runs (4 atoms): 11 s (18×18×18 k-mesh) and 23 s (25×25×25 k-mesh) on 4 vCPUs (AMD EPYC).", "r²SCAN single point (4 atoms, 15×15×15 k-mesh): 9 s on 4 vCPUs (AMD EPYC).", "Together these used 2.9 vCPU-minutes."]}}